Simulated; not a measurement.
{"formula": "AuIrF6", "space_group": "P-1", "property": "orbital make-up of the electronic states", "method": {"name": "r²SCAN+rVV10, with Löwdin's projections of the states", "program": "our DFT code", "known_error": "In our tests on 61 crystals, our DFT code and VASP agreed within 0.05 eV on a centre and 1 point on a share nine times in ten, but another choice of orbitals often changes a share by 10 to 60% of itself, and typically moves a centre by 0.1 eV, or by 0.3 for an early metal's d and 0.7 for a metal's p."}, "notes": ["Our DFT code projects the states on free atoms' orbitals, made orthogonal by Löwdin's method, and our own script averages over energy, so counts and shares are approximate.", "A shell's centre is the mean energy of the middle 80% of its filled states, over all its element's atoms, and its marks are the means around their 10% and 90% points. Its count includes its share of the bonds, so a formally empty shell has one too.", "What a shell has below the lowest energy that is counted, as in the 2s bands of N, O and F, is left out, so its count can be short.", "Energies are from the valence-band top, and states are counted down to −12 eV. A shell may have gaps between its marks, so its centre is a mean and needn't be a level. Weight in a distant band can pull a mark far out, and the centre too.", "The shares of the highest filled and the lowest empty state are means over any states that are degenerate with them. Those within 0.3 eV can differ, since a flatter band nearby can outweigh that state.", "The rest of the states lies in shells that aren't named, such as most elements' outer s, or in no orbital, as between the atoms. Most metals' empty p shells aren't projected on, so their neighbours' counts and shares take in part of that weight.", "These states are calculated without spin–orbit coupling, which would split Au 5d and Ir 5d.", "The remaining notes are on the crystal's structure and ground state.", "Without a U, the gap in r²SCAN+rVV10 of a compound with moments on an open d shell can be several times too narrow.", "The magnetic orders were compared without spin–orbit coupling, which is strong on Ir, and can change which is lowest.", "r²SCAN+rVV10 can choose the wrong magnetic order, or give one to a crystal that really has none."], "structure": {"cell": {"a": 4.876, "b": 5.008, "c": 5.435, "alpha": 71.52, "beta": 74.35, "gamma": 60.97}, "sites": [["Au", "1a", 0, 0, 0], ["Ir", "1h", 0.5, 0.5, 0.5], ["F", "2i", 0.1154, 0.7444, 0.6984], ["F", "2i", 0.2485, 0.5508, 0.2458], ["F", "2i", 0.4751, 0.129, 0.7172]], "relaxed_in": "r²SCAN+rVV10", "starting_structure": "a calculated one from the Alexandria database"}, "values": {"filled_shells": {"Au 5d": {"electrons_per_atom": 9.3, "centre_eV": -2.35, "lower_mark_eV": -5.6, "upper_mark_eV": -1.1}, "Ir 5d": {"electrons_per_atom": 6.4, "centre_eV": -3.58, "lower_mark_eV": -7.5, "upper_mark_eV": -0.3}, "F 2p": {"electrons_per_atom": 5.5, "centre_eV": -4.94, "lower_mark_eV": -7.2, "upper_mark_eV": -2.5}}, "shares_within_0.3_eV_of_the_valence_band_top_percent": {"Ir 5d": 52, "F 2p": 34, "Au 5d": 12, "the rest": 3}, "shares_within_0.3_eV_of_the_conduction_band_bottom_percent": {"Ir 5d": 44, "F 2p": 30, "Au 5d": 24, "the rest": 2}, "shares_of_the_highest_filled_state_percent": {"Ir 5d": 63, "F 2p": 34, "Au 5d": 2, "the rest": 1}, "shares_of_the_lowest_empty_state_percent": {"Au 5d": 39, "Ir 5d": 31, "F 2p": 27, "the rest": 3}, "other_spins_edge_below_the_valence_band_top_eV": 0.01, "other_spins_edge_above_the_conduction_band_bottom_eV": 1.9, "top_and_bottom_have_opposite_spins": false}, "ground_state": {"method": "r²SCAN+rVV10", "program": "our DFT code", "energy_above_hull_meV_per_atom": 41, "magnetic_order": "ferromagnetic", "kind_of_order_is_decided_in_this_method": false}, "notes_on_the_results": {"notes": ["The remaining notes are on the crystal's structure and ground state.", "The crystal's relaxation began in space group C2/m with 8 atoms in the primitive cell, and didn't keep that symmetry."]}, "run_times": {"this_property": ["Our DFT code, r²SCAN+rVV10 single point with density of states (32 atoms, 80 k-points, 504-point k-mesh for the density of states, spin-polarised): 5.4 min on 16 vCPUs (AMD EPYC)."]}}